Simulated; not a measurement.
{"formula": "CaPt2Zn3", "space_group": "P6/mmm", "property": "plasma frequency and Fermi velocity", "method": {"name": "r²SCAN", "program": "The DFT code and BoltzTraP2 26.3.1", "known_error": "In our tests on 28 metals, its plasma frequencies missed the measured ones by 13% in the median and were mostly too high, most of all in the magnets Fe and FeSn, at 1.7 and 2.6 times the measured."}, "notes": ["BoltzTraP2 interpolated the bands from 171 irreducible k-points. The sums over the Fermi surface are at 300 K, without spin–orbit coupling. The plasma frequency is Drude's, unscreened. All electrons are taken to have one mean free path λ, which isn't calculated. Correlations that make electrons heavier are left out."], "caution": "The crystal's structure or ground state is in some doubt; see the notes after the results.", "values": {"plasma_frequency_eV": 6.17, "rms_fermi_velocity_1e5_m_per_s": 8.72, "resistivity_times_mean_free_path_1e-16_ohm_m2": 12.0, "lowest_plasma_frequency_eV": 4.82, "highest_plasma_frequency_eV": 8.24, "resistivity_times_mean_free_path_along_best_axis_1e-16_ohm_m2": 7.65, "resistivity_times_mean_free_path_along_worst_axis_1e-16_ohm_m2": 16.8}, "structure": {"cell": {"a": 5.384, "c": 4.148}, "sites": [["Ca", "1a", 0, 0, 0], ["Pt", "2c", "1/3", "2/3", 0], ["Zn", "3g", 0.5, 0, 0.5]], "relaxed_in": "r²SCAN", "starting_structure": "a calculated one from the Open Quantum Materials Database"}, "ground_state": {"method": "r²SCAN", "program": "dft", "energy_above_hull_meV_per_atom": 24, "magnetic_order": "none"}, "notes_on_the_results": {"notes": ["The plasma frequency is 4.82 eV in the ab plane and 8.24 along c, with a root mean square of 6.17. On their own k-mesh, these sums have 0.33 states per eV and atom at the Fermi level.", "The resistivity times λ is 16.8 × 10⁻¹⁶ Ω m² in the ab plane and 7.65 along c, with a harmonic mean of 12.0.", "The remaining notes are on the crystal's structure and ground state.", "The crystal lies 24 meV per atom above another structure of this formula, one built by analogy with a form of CaNi₂Zn₃, in space group P6/mmm too but with its atoms arranged differently."]}, "run_times": {"this_property": ["r²SCAN single point with band energies, 3 runs (6 atoms, 640 k-points): from 10 s (bands at 72 k-points) to 19 s (bands at 320 k-points) on 4 vCPUs, summing to 40 s.", "BoltzTraP2, band interpolation and Boltzmann transport, 2 runs (6 atoms, 4 bands): 8 s (171 irreducible k-points) and 9 s (72 irreducible k-points) on 4 vCPUs (AMD EPYC).", "Together these used 3.8 vCPU-minutes."]}}